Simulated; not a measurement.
{"material": "amorphous Hf₆₆Nb₃₄ oxide", "nominal_atomic_percent": {"Hf": 20.82, "Nb": 10.73, "O": 68.45}, "how_its_cells_were_made": "The learned potential PET-MAD-S 1.6 cooled 6 melts of about 99 atoms (starting temperature 4100 to 4400 K) at 91 to 97 K/ps, with its pressure corrected to DFT's, to 45% of their starting temperature, and then to 300 K in a few ps. VASP, in r²SCAN+rVV10 without spin, then relaxed each glass's atoms and volume at 0 K. Springs kept the hot anions from pairing. So fast a quench leaves more disorder than a real glass has, and the composition may really crystallise or unmix.", "cell": "Number 6 of 6. One cell's values scatter about the glass's.", "atoms_in_the_cell": {"Hf": 21, "Nb": 10, "O": 67}, "structure": {"method": "A learned potential's quench, last relaxed in r²SCAN+rVV10 by our DFT code.", "cubic_cell_side_angstrom": 10.887, "positions_angstrom": {"Hf": [[8.84, 9.41, 9.48], [4.62, 2.92, 0.0], [7.23, 7.83, 4.13], [6.66, 8.86, 0.94], [8.25, 6.8, 7.08], [2.63, 5.12, 8.76], [8.26, 5.34, 1.92], [3.4, 8.15, 3.8], [7.11, 0.18, 3.32], [2.95, 7.49, 10.82], [0.6, 8.42, 8.04], [1.14, 10.62, 10.85], [0.35, 10.86, 3.24], [5.58, 7.77, 8.91], [4.6, 2.78, 7.24], [5.1, 2.9, 3.23], [2.8, 4.72, 4.91], [6.99, 4.07, 5.38], [7.46, 4.31, 9.12], [9.22, 2.61, 3.6], [5.04, 6.0, 2.11]], "Nb": [[2.39, 10.78, 6.3], [5.55, 9.91, 6.6], [3.77, 10.83, 1.84], [10.22, 8.09, 1.75], [0.8, 5.48, 1.45], [9.92, 1.38, 8.78], [7.61, 1.8, 0.29], [10.52, 4.2, 6.75], [10.47, 7.41, 4.74], [1.78, 2.82, 2.49]], "O": [[3.03, 1.54, 6.77], [6.97, 0.12, 1.2], [6.52, 9.82, 4.87], [1.76, 7.21, 8.96], [8.9, 3.51, 5.42], [8.75, 2.33, 1.57], [4.04, 6.48, 9.1], [4.14, 0.84, 0.27], [7.64, 9.2, 2.74], [8.77, 8.14, 5.47], [6.3, 2.59, 9.77], [0.76, 4.75, 8.12], [6.81, 6.95, 1.85], [0.44, 6.77, 3.11], [4.28, 4.81, 3.5], [1.73, 0.88, 1.69], [0.27, 2.03, 3.46], [9.38, 10.69, 7.93], [1.78, 4.73, 2.95], [4.83, 4.83, 0.58], [2.13, 5.52, 10.87], [3.39, 4.52, 6.88], [5.24, 7.45, 3.93], [8.79, 2.73, 9.54], [0.64, 1.29, 9.7], [8.79, 0.4, 10.31], [8.91, 6.99, 3.19], [1.72, 10.11, 7.87], [9.94, 6.14, 0.93], [0.68, 8.26, 6.0], [6.41, 3.76, 7.36], [0.9, 4.2, 5.43], [3.33, 7.11, 1.99], [2.4, 9.83, 3.06], [9.51, 7.89, 8.24], [6.73, 4.59, 3.2], [10.43, 9.02, 3.54], [7.71, 4.65, 0.16], [9.97, 6.02, 5.95], [10.74, 10.03, 1.38], [2.85, 2.72, 4.09], [2.63, 6.72, 4.86], [0.96, 7.64, 0.89], [0.02, 9.39, 9.76], [8.88, 4.91, 7.81], [0.99, 0.09, 5.17], [7.12, 2.18, 3.99], [4.91, 9.38, 2.05], [0.73, 3.62, 1.02], [5.63, 0.77, 7.1], [9.71, 4.37, 2.86], [5.04, 7.81, 0.04], [6.77, 8.47, 7.2], [3.54, 2.81, 1.73], [6.93, 6.29, 8.65], [6.86, 9.17, 9.81], [5.12, 3.15, 5.3], [9.13, 0.5, 3.56], [3.7, 3.36, 9.1], [4.9, 0.82, 3.16], [4.46, 9.17, 7.96], [6.12, 2.53, 1.42], [2.75, 9.51, 0.17], [10.41, 2.35, 7.25], [8.77, 8.47, 0.48], [3.81, 9.7, 5.47], [7.12, 6.05, 5.51]]}}, "density": {"method": "The volume that VASP's r²SCAN+rVV10 gave after the learned potential's quench.", "known_error": "It was 4% from the measured density (root mean square) in 45 oxide glasses and dense films.", "g_per_cm3": 7.4}, "thermal_conductivity": {"method": "Calculated by the harmonic theory of Allen and Feldman, in r²SCAN+rVV10 without spin, by our plane-wave PAW DFT code. That relaxed the cell's atoms again at its volume, to 0.003 eV/Å, and found its force constants by perturbation theory, at 500 eV and Γ. They were interpolated to 4×4×4 wavevectors, with the long-ranged forces of the Born charges. A mode's diffusivity sums its couplings to the others by the heat flux, and we gave that sum's delta function a Gaussian's standard deviation of 1.1 meV, which is four spacings of the lower half of the modes. The modes have Bose–Einstein statistics, and the structure is frozen at every temperature. Anharmonicity, the long free paths of sound waves, any electrons' heat and a film's interfaces are left out.", "known_error": "It usually reads low, and it failed its check on films. For about 55 bulk oxide glasses at room temperature, it gave a median 0.8 of the measured value, and 0.65 to 1.1 for eight in ten. About a quarter of those were measured as diffusivities, which we multiplied by our own heat capacities. For 19 oxide and nitride films the median was 0.8 too, but that range was 0.5 to 1.6, and it predicted the changes between one laboratory's films no better than assuming none. In–Zn and In–Ga–Zn oxides read 0.45 to 0.75, and no oxide of Hf or Zr could be checked. Other temperatures are nearly unchecked, and the cold values can be much lower still, as Si₃N₄'s was at 100 K.", "cautions": ["Some of these results are doubtful; see the notes after them."], "at_300_k_w_per_m_k": 0.774, "along_x_y_and_z_at_300_k_w_per_m_k": [0.778, 0.778, 0.767], "by_temperature_w_per_m_k": {"100 K": 0.388, "150 K": 0.53, "200 K": 0.637, "250 K": 0.716, "300 K": 0.774, "400 K": 0.849, "500 K": 0.892, "600 K": 0.918}, "notes_on_the_results": {"cautions": ["In this cell, some interpolated modes away from Γ are imaginary, and are left out."]}}, "dielectric_response": {"method": "Perturbation theory in r²SCAN+rVV10 by our DFT code, on a shifted 2×2×2 mesh, with the ions' part from the harmonic modes at Γ. One soft mode can dominate that part in a cell.", "known_error": "These weren't themselves checked against measurements. In 356 oxide cells both constants were a median 2% above those of a method in VASP, whose static constant erred by about 25% against measured oxides. That one was 1.6 to 1.8 times too high for five of nine films with much La or Zr, and only 0.4 to 0.6 of the four highest measured constants, those of Nb₂O₅, SrTa₂O₆, LaLuO₃ and a bismuth borate.", "electronic_dielectric_constant": 4.39, "static_dielectric_constant": 22.4, "mean_born_charges_e": {"Hf": 5.23, "Nb": 5.72, "O": -2.49}}, "run_times": ["r²SCAN+rVV10 relaxation, perturbation theory with a field and Allen–Feldman sums in our DFT code (98 atoms): 961 s on 16 vCPUs (AMD EPYC)."]}